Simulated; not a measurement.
{"formula": "Mg2GeSe4", "space_group": "Pnma", "property": "an insulator's quasiparticle gap, as photoemission measures it", "method": {"name": "G₀W₀, starting from the crystal as relaxed in r²SCAN", "program": "dft", "settings": {"start": "PBE"}, "as_run": ["G₀W₀ from PBE, by the DFT code, on the structure that r²SCAN relaxed in the DFT code, with the screening's full dependence on frequency and without spin–orbit coupling or phonons."], "by_quantity": ["band gap, least direct gap: G₀W₀ from PBE"], "in_general": "One step of many-body perturbation theory corrects a starting functional's band edges for screened exchange and correlation. Excitons, phonons and spin–orbit coupling, which usually lower absorption edges, are left out. Started from r²SCAN it averaged 0.1 eV above 24 simple solids' measured gaps, and started from HSE06 0.3, scattering by 0.2. From r²SCAN, shallow filled d levels left gaps too narrow, by 1.4 eV in CuCl and 0.5 in ZnO, probably partly because our basis is incomplete. The DFT code calculates the quasiparticle levels. Our own scripts extrapolate them in plane waves and k-points, interpolate the corrections onto the crystal's denser bands, and for heavy atoms may estimate spin–orbit coupling from its effect in r²SCAN.", "caveats": ["One step of GW depends on its start. From PBE it usually leaves gaps too narrow, most with shallow filled d levels, or where it more than doubles PBE's gap."]}, "notes": ["G₀W₀ from PBE, by the DFT code, on the structure that r²SCAN relaxed in the DFT code, with the screening's full dependence on frequency and without spin–orbit coupling or phonons."], "caution": "Some of these results are doubtful; see the notes after them.", "values": {"band_gap_by_G₀W₀_from_PBE_in_eV": 2.78, "least_direct_gap_by_G₀W₀_from_PBE_in_eV": 2.92, "excess_of_the_least_direct_gap_over_the_band_gap_by_G₀W₀_from_PBE_in_eV": 0.14}, "structure": {"cell": {"a": 13.503, "b": 7.856, "c": 6.341}, "sites": [["Mg", "4a", 0, 0, 0], ["Mg", "4c", 0.2312, 0.25, 0.4968], ["Ge", "4c", 0.4116, 0.25, 0.9108], ["Se", "4c", 0.0709, 0.25, 0.748], ["Se", "4c", 0.4073, 0.25, 0.2787], ["Se", "8d", 0.168, 0.5157, 0.2458]], "relaxed_in": "r²SCAN", "starting_structure": "a calculated one from the Materials Project"}, "notes_on_the_results": {"notes": ["Band gap by G₀W₀: 2.78 eV, indirect, from Γ to a point near k = (0, 0, 0.33). The least direct gap is 2.92 eV, at a point near k = (0, 0, 0.3). Here k is in the reciprocal axes of the conventional cell.", "In PBE, G₀W₀'s two edge states lie 1.51 eV apart. With bare exact exchange in place of PBE's exchange and correlation they would lie 8.0 eV apart, so screening takes back 5.2 eV. The quasiparticles' weights Z are 0.76 at the top and 0.78 at the bottom.", "Convergence: 8 k-points, with the screening and the empty bands cut off at 100 eV, give an unconverged 2.66 eV. Extrapolating the mesh, from 4 and 8 points, changes that by +0.06 eV. Extrapolating the basis, by runs with harder PAW files and cutoffs of up to 260 eV on a coarser mesh, and by a remainder that is fitted to higher cutoffs in small cells, changes it by +0.06 eV. An edge lies between the mesh's points, where the correction is interpolated. The numerical error is about ±0.07 eV, mostly from the k-mesh.", "Spin–orbit coupling narrows r²SCAN's gap by 0.07 eV."], "on_the_method": {"caveats": ["An edge lies between the mesh's points, where the correction is interpolated. The numerical error is about ±0.07 eV, mostly from the k-mesh."], "uncertainty_of_the_calculation": {"band gap": "0.07 eV"}}}, "run_times": {"this_calculation": ["G₀W₀@PBE quasiparticle energies with their ground state, 4 runs (28 atoms): from 3.8 min (2 k-points, 1,839 bands, 105 eV screening cutoff) to 46 min (2 k-points, 3,433 bands, 165 eV screening cutoff) on 16 vCPUs, summing to 65 min.", "G₀W₀@PBE quasiparticle energies with their ground state (28 atoms, 2 k-points, 1,723 bands, 100 eV screening cutoff): 6.1 min on 4 vCPUs (AMD EPYC).", "G₀W₀@PBE quasiparticle energies with their ground state (28 atoms, 2 k-points, 6,599 bands, 260 eV screening cutoff): 76 min on 60 vCPUs (AMD EPYC).", "r²SCAN single point with band energies (28 atoms, 18 k-points, bands at 2 k-points): 15 s on 4 vCPUs (AMD EPYC).", "r²SCAN+SOC single point with band energies (28 atoms, 18 k-points, with a search for the band edges over many further k-points): 56 s on 16 vCPUs (Intel Xeon).", "Together these used 94 vCPU-hours."]}}